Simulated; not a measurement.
{"formula": "LuBiO4", "space_group": "I4_1/a", "property": "large polarons", "method": {"name": "r²SCAN, by Fröhlich's model and Feynman's solution of it, from the band masses, the Born charges and the vibrations at Γ", "program": "dft", "known_error": "In our tests on six simple semiconductors and halides, the electrons' coupling lay within 20% of the value that follows from measurements in five (listed by Devreese, arXiv:cond-mat/0004497) and was half of it in CuCl (whose measured phonon we took from memory), and holes, edges of d or f bands and compounds of Pb, Bi or Po weren't tested."}, "notes": ["The values leave out spin–orbit coupling.", "The remaining notes are on the crystal's structure and ground state.", "The gap in r²SCAN is typically 20 to 30% too narrow, by our tests."], "caution": "Some of these results are doubtful; see the notes after them.", "structure": {"origin_choice": 2, "cell": {"a": 5.263, "c": 11.012}, "sites": [["Lu", "4a", 0, 0.25, 0.125], ["Bi", "4b", 0, 0.25, 0.625], ["O", "16f", 0.2045, -0.01, 0.7208]], "relaxed_in": "r²SCAN", "starting_structure": "a guess, made by putting other elements into a known structure and scaling its cell"}, "values": {"electron_frohlich_coupling": null, "electron_polaron_binding_meV": null, "electron_polaron_mass_m_e": null, "hole_frohlich_coupling": null, "hole_polaron_binding_meV": null, "hole_polaron_mass_m_e": null, "mean_longitudinal_polar_phonon_meV": null}, "ground_state": {"method": "r²SCAN", "program": "dft", "energy_above_hull_meV_per_atom": 7, "magnetic_order": "none"}, "notes_on_the_results": {"notes": ["A vibration at Γ is imaginary, at 32i cm⁻¹, so the crystal would distort. That vibration's kinetic energy is 41% Bi, 34% O and 24% Lu. The model can't be solved with that vibration. ε∞, which doesn't depend on the vibrations, is 6.07.", "The remaining notes are on the crystal's structure and ground state.", "The crystal's relaxation moved far from the starting structure.", "The crystal lies 7 meV per atom above another structure of this formula, one built by analogy with a form of LuNbO₄, in space group P2/c."]}, "run_times": {"this_property": ["r²SCAN DFPT Γ-point phonons, permittivity and Born charges with their ground state (12 atoms, 144 k-points, further k-points of its own for the field's response): 95 s on 16 vCPUs (Intel Xeon).", "r²SCAN DFPT Γ-point phonons with their ground state (12 atoms, 600 k-points): 1.8 min on 16 vCPUs (Intel Xeon).", "r²SCAN single point with band energies, 5 runs (12 atoms, 75 k-points): from 7 s (bands at 1 k-point) to 16 s (bands at 49 k-points) on 4 vCPUs (Intel Xeon), summing to 51 s.", "r²SCAN single point with band energies (12 atoms, 75 k-points, bands at 393 k-points): 7 s on 16 vCPUs (AMD EPYC).", "Together these used 59 vCPU-minutes."]}}